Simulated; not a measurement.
{"formula": "Ca3SbP", "space_group": "Cm", "property": "orbital make-up of the electronic states", "method": {"name": "r²SCAN+rVV10, with Löwdin's projections of the states", "program": "our DFT code", "known_error": "In our tests on 61 crystals, our DFT code and VASP agreed within 0.05 eV on a centre and 1 point on a share nine times in ten, but another choice of orbitals often changes a share by 10 to 60% of itself, and typically moves a centre by 0.1 eV, or by 0.3 for an early metal's d and 0.7 for a metal's p."}, "notes": ["Our DFT code projects the states on free atoms' orbitals, made orthogonal by Löwdin's method, and our own script averages over energy, so counts and shares are approximate.", "A shell's centre is the mean energy of the middle 80% of its filled states, over all its element's atoms, and its marks are the means around their 10% and 90% points. Its count includes its share of the bonds, so a formally empty shell has one too.", "Energies are from the valence-band top, and states are counted down to −17 eV. A shell may have gaps between its marks, so its centre is a mean and needn't be a level. Weight in a distant band can pull a mark far out, and the centre too.", "The shares of the highest filled and the lowest empty state are means over any states that are degenerate with them. Those within 0.3 eV can differ, since a flatter band nearby can outweigh that state.", "The rest of the states lies in shells that aren't named, such as most elements' outer s, or in no orbital, as between the atoms. Most metals' empty p shells aren't projected on, so their neighbours' counts and shares take in part of that weight.", "The empty d shell of Ca is projected on for the shares, and not for the counts.", "The d shell of Ca is wide enough to take in part of the neighbours' states, so its weight in the filled states can be too high.", "These states are calculated without spin–orbit coupling, which would split Sb 5p.", "The remaining notes are on the crystal's structure and ground state.", "Without spin–orbit coupling, a narrow gap in r²SCAN+rVV10 of a compound of Sb, Te, Hg or Tl can be too wide as well as too narrow."], "caution": "The crystal's structure or ground state is in some doubt; see the notes after the results.", "structure": {"cell": {"a": 18.086, "b": 4.555, "c": 7.541, "beta": 92.6}, "sites": [["Ca", "2a", 0, 0, 0], ["Ca", "2a", 0.0518, 0, 0.5296], ["Ca", "2a", 0.298, 0, 0.0839], ["Ca", "2a", 0.3776, 0, 0.5648], ["Ca", "2a", 0.6505, 0, 0.9342], ["Ca", "2a", 0.7076, 0, 0.4175], ["Sb", "2a", 0.2231, 0, 0.7076], ["Sb", "2a", 0.8806, 0, 0.2863], ["P", "2a", 0.1419, 0, 0.2011], ["P", "2a", 0.51, 0, 0.7598]], "relaxed_in": "r²SCAN+rVV10", "starting_structure": "a calculated one from the Alexandria database"}, "values": {"filled_shells": {"Sb 5s": {"electrons_per_atom": 1.8, "centre_eV": -8.31, "lower_mark_eV": -8.6, "upper_mark_eV": -7.5}, "Sb 5p": {"electrons_per_atom": 5.0, "centre_eV": -1.39, "lower_mark_eV": -2.5, "upper_mark_eV": -0.4}, "P 3p": {"electrons_per_atom": 5.0, "centre_eV": -1.6, "lower_mark_eV": -2.6, "upper_mark_eV": -0.8}}, "shares_within_0.3_eV_of_the_valence_band_top_percent": {"Sb 5p": 53, "P 3p": 23, "Ca 3d": 20, "the rest": 5}, "shares_within_0.3_eV_of_the_conduction_band_bottom_percent": {"Ca 3d": 71, "Sb 5p": 1, "P 3p": 1, "Sb 5s": 1, "the rest": 26}, "shares_of_the_highest_filled_state_percent": {"Sb 5p": 44, "P 3p": 39, "Ca 3d": 11, "the rest": 6}, "shares_of_the_lowest_empty_state_percent": {"Ca 3d": 52, "Sb 5s": 7, "Sb 5p": 1, "P 3p": 1, "the rest": 39}}, "ground_state": {"method": "r²SCAN+rVV10", "program": "our DFT code", "energy_above_hull_meV_per_atom": 60, "magnetic_order": "none"}, "notes_on_the_results": {"notes": ["The remaining notes are on the crystal's structure and ground state.", "The crystal lies 60 meV per atom above another structure of this formula, one from Alexandria in space group Pnma."]}, "run_times": {"this_property": ["Our DFT code, r²SCAN+rVV10 single point with density of states, 2 runs (10 atoms, 144 k-points, 1,352-point k-mesh for the density of states): 2.3 to 2.8 min each on 16 vCPUs (Intel Xeon).", "Of these, the runs added for the analysis of the shells (methods run: r²SCAN+rVV10) used 45 vCPU-minutes.", "Of these, the runs added for the analysis of the band edges (methods run: r²SCAN+rVV10) used 37 vCPU-minutes.", "A calculation may also rest on runs that weren't added for it."]}}